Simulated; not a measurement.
{"formula": "CsFeBr4", "space_group": "Pnma", "property": "dielectric response", "method": {"name": "r²SCAN+U+rVV10 (U = 2.5 eV on Fe) finite displacements for the vibrations and the Born charges, by forces and Berry phases, and HSE06 perturbation theory for the electronic permittivity, at 0 K, in its magnetic order", "program": "dft", "known_error": "In our tests of this method on magnetic insulators in which HSE06 gave a value, most of them with a U, the electronic permittivity was typically 5% from the measured one (12 crystals, whose mean errors reached 10%), and the static one typically 7% (15, many measured at room temperature, whose mean errors reached 21%)."}, "notes": ["Perturbation theory here doesn't take r²SCAN with spin, so the electronic permittivity is HSE06's, on the same structure.", "The indices and the reflectance, at normal incidence, hold well below the gap and above the vibrations, and the polarisability is by Clausius and Mossotti's relation. A single permittivity is a mean over directions, and the single index and the reflectance follow from the mean electronic permittivity. The principal indices are listed lowest first, and the birefringence is their spread.", "Tensors have x along a and y in the plane of a and b, and a Born tensor is that of the atom at its site's listed position, with a row for each direction of the field. An element's sites are numbered in the structure's order.", "The listed frequencies are harmonic, at Γ and transverse, with each degenerate set given once, and a negative one is imaginary. Stability away from Γ wasn't calculated.", "The remaining notes are on the crystal's structure and ground state.", "A real form can lie above another if it is made at high pressure or temperature. DFT can also misrank two forms, as r²SCAN puts rutile above anatase, and hcp Co above bcc.", "In our tests on five chlorides and bromides, the gap in r²SCAN with a U was up to 1.5 eV too narrow.", "r²SCAN+U+rVV10 can choose the wrong magnetic order, or give one to a crystal that really has none."], "caution": "Some of these results are doubtful; see the notes after them.", "values": {"static_permittivity": null, "electronic_permittivity": 3.16, "ionic_permittivity": null, "refractive_index": 1.78, "principal_refractive_indices": [1.774, 1.779, 1.779], "birefringence": 0.005, "reflectance_below_the_gap": 0.078, "electronic_polarisability_Å3_per_formula_unit": 22.0, "static_permittivity_tensor": null, "electronic_permittivity_tensor": [[3.15, 0, 0], [0, 3.17, 0], [0, 0, 3.16]], "born_charges_e": [{"site": "Cs", "mean": 1.38, "tensor": [[1.46, 0, -0.13], [0, 1.34, 0], [-0.12, 0, 1.33]]}, {"site": "Fe", "mean": 2.23, "tensor": [[2.22, 0, 0.17], [0, 2.26, 0], [-0.07, 0, 2.21]]}, {"site": "Br1", "mean": -0.87, "tensor": [[-1.17, 0, 0.47], [0, -0.51, 0], [0.66, 0, -0.93]]}, {"site": "Br2", "mean": -0.89, "tensor": [[-1.45, 0, 0.7], [0, -0.42, 0], [0.64, 0, -0.81]]}, {"site": "Br3", "mean": -0.92, "tensor": [[-0.53, 0, -0.05], [-0.01, -1.33, 0.63], [0.01, 0.57, -0.9]]}], "infrared_active_frequencies_cm-1": [-10, 10, 16, 37, 40, 41, 49, 50, 54, 55, 67, 68, 70, 70, 86, 90, 95, 98, 100, 204, 209, 282, 288, 294, 302, 314], "permittivity_that_each_adds": null, "other_optical_frequencies_cm-1": [12, 12, 13, 14, 23, 27, 27, 31, 31, 32, 33, 35, 41, 43, 44, 45, 45, 46, 47, 54, 63, 67, 72, 74, 74, 76, 77, 81, 89, 91, 92, 95, 98, 101, 205, 209, 281, 287, 287, 289, 302, 303, 307], "highest_polar_longitudinal_frequency_cm-1": 318}, "structure": {"cell": {"a": 12.092, "b": 7.429, "c": 9.785}, "sites": [["Cs", "4c", 0.1803, 0.25, 0.1784], ["Fe", "4c", 0.0726, 0.25, 0.6918], ["Br", "4c", 0.2345, 0.25, 0.5592], ["Br", "4c", 0.4089, 0.25, 0.9361], ["Br", "8d", 0.0815, -0.002, 0.8369]], "relaxed_in": "r²SCAN+U+rVV10 (U = 2.5 eV on Fe)", "starting_structure": "a measured one from the Crystallography Open Database"}, "ground_state": {"method": "r²SCAN+U+rVV10", "program": "dft", "energy_above_hull_meV_per_atom": 11, "magnetic_order": "antiferromagnetic"}, "notes_on_the_results": {"notes": ["The static permittivity is too unsure to count as a result. A polar vibration, at 10i cm⁻¹, is too near zero to tell whether the crystal would distort, since for such a vibration a real frequency under 20 cm⁻¹ can't be told from an imaginary one. From the electrons and the real vibrations alone, the static permittivity would be 8.68 along a, 5.23 along b and 7.96 along c, with a mean of 7.29.", "The lowest optical vibration's kinetic energy is 80% Br and 19% Cs, and the highest one's 68% Fe and 32% Br.", "By site, the lowest vibration's kinetic energy is 38% Br3, 33% Br2 and 19% Cs.", "The structure's symmetry forbids piezoelectricity.", "For comparison, the crystal was relaxed again and calculated wholly in PBEsol, with a U of 3.5 eV on Fe, without dispersion forces. Its volume there is 1.8% larger. Its gap on the k-mesh is then 1.75 eV. That gives a mean electronic permittivity of 3.53 and no firm static one, with the lowest vibration at 19i cm⁻¹. That relaxation, and any run in PBEsol with phonons or Berry phases, count in this record's times, but not in its values.", "The remaining notes are on the crystal's structure and ground state.", "Another structure of this formula, one built by analogy with a form of CsFeI₄, in space group P2_1/c, lies 10 meV per atom below the crystal."]}, "run_times": {"this_property": ["r²SCAN+U+rVV10 finite-difference Γ-point phonons with their ground state (24 atoms, 24 k-points, spin-polarised): 12 min on 16 vCPUs (AMD EPYC).", "r²SCAN+U+rVV10 single point with Berry-phase polarisation, 23 runs (24 atoms, 36 k-points, spin-polarised): 23 to 69 s each on 16 vCPUs, summing to 15 min.", "HSE06 single point (24 atoms, 8 k-points, spin-polarised): 69 s on 16 vCPUs (AMD EPYC).", "HSE06 DFPT permittivity and Born charges with their ground state (24 atoms, 8 k-points, further k-points of its own for the field's response, spin-polarised): 18 min on 32 vCPUs (Intel Xeon).", "PBEsol+U single point (24 atoms, 12 k-points, spin-polarised): 42 s on 4 vCPUs (Intel Xeon).", "PBEsol+U relaxation, 2 runs (24 atoms, spin-polarised): 35 s (54 k-points, 2 steps) and 38 s (12 k-points, 9 steps) on 16 vCPUs.", "PBEsol+U single point with band energies, 2 runs (24 atoms, 54 k-points, spin-polarised): 31 s (bands at 12 k-points) and 61 s (bands at 48 k-points) on 16 vCPUs (AMD EPYC).", "PBEsol+U DFPT Γ-point phonons, permittivity and Born charges with their ground state (24 atoms, 24 k-points, further k-points of its own for the field's response, spin-polarised): 4.3 min on 16 vCPUs (AMD EPYC).", "Together these used 19 vCPU-hours."]}}